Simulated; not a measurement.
{"formula": "LaRu4Sb12", "space_group": "Im-3", "property": "relaxed structure and ground state", "method": {"name": "r²SCAN", "program": "dft", "spin_orbit_shift_from": {"band gap": "r²SCAN+SOC", "formation energy": "r²SCAN+SOC"}, "in_general": "The crystal is relaxed with density functional theory in a plane-wave PAW code, using r²SCAN, a meta-GGA functional, with spin. DFT starts from a learned potential's guess (PET-MAD or PET-OMat) where that lies near the starting structure, and from the starting structure too where the guess goes far. A few collinear magnetic orders are tried wherever a moment survives, and the relaxation keeps the starting symmetry unless such an order lowers it. All this is at 0 K, for perfectly ordered crystals, without zero-point energy, spin–orbit coupling, a Hubbard U or long-range dispersion forces."}, "values": {"volume_Å3_per_atom": 23.94, "density_g_per_cm3": 8.18, "formation_energy_eV_per_atom": -0.414, "cohesive_energy_eV_per_atom": 3.92, "band_gap_eV": 0.0, "formation_energy_with_spin_orbit_eV_per_atom": -0.412, "band_gap_with_spin_orbit_eV": 0.0, "magnetic_order": "none"}, "structure": {"cell": {"a": 9.337}, "sites": [["La", "2a", 0, 0, 0], ["Ru", "8c", 0.25, 0.25, 0.25], ["Sb", "24g", 0, 0.1582, 0.3413]], "relaxed_in": "r²SCAN", "starting_structure": "a calculated one from the Materials Project", "before_relaxation": {"space_group": "Im-3", "cell": {"a": 9.337}, "sites": [["La", "2a", 0, 0, 0], ["Ru", "8c", 0.25, 0.25, 0.25], ["Sb", "24g", 0, 0.1586, 0.3412]]}}, "notes_on_the_results": {"notes": ["Relaxed LaRu₄Sb₁₂: space group Im-3, 17 atoms in the primitive cell, 23.94 Å³ per atom, 8.18 g/cm³", "Neighbours: La has 12 Sb at 3.51 Å [distorted icosahedron]. Ru has 6 Sb at 2.63 Å [octahedron, angles 84 to 96°]. Sb has 2 Ru at 2.63 Å (125° apart), 2 Sb at 2.95 and 2.96 Å and 1 La at 3.51 Å.", "Formation energy: −0.414 eV per atom, from double hcp La (space group P6_3/mmc), hcp Ru (space group P6_3/mmc) and rhombohedral Sb (space group R-3m).", "Magnetism: no moments survive from a start with parallel spins.", "Band gap (r²SCAN): none, so it is a metal. Its Fermi level lies about 0.7 eV below a gap of about 0.4 eV, with 1 hole between them for every 17 atoms. The density of states at the Fermi level, averaged over about 0.1 eV, is 0.49 per eV per atom.", "In r²SCAN it is a metal with spin–orbit coupling and without it. The coupling raises the density of states at the Fermi level by 0.02 per eV per atom, to 0.51.", "In r²SCAN the coupling raises the formation energy by 0.002 eV per atom, to −0.412."]}, "run_times": {"this_calculation": ["r²SCAN single point, 4 runs (17 atoms): from 13 s (5×5×5 k-mesh, light settings) to 21 s (5×5×5 k-mesh, spin-polarised, light settings) on 4 vCPUs (AMD EPYC), summing to 64 s.", "r²SCAN relaxation (17 atoms, 5×5×5 k-mesh, 5 steps): 12 s on 16 vCPUs (AMD EPYC).", "r²SCAN single point with band energies (17 atoms, 5×5×5 k-mesh, bands at 35 k-points): 11 s on 16 vCPUs (Intel Xeon).", "r²SCAN single point with density of states (17 atoms, 4×4×4 k-mesh, 8×8×8 k-mesh for the density of states): 7 s on 16 vCPUs (AMD EPYC).", "r²SCAN+SOC single point with density of states (17 atoms, 4×4×4 k-mesh, 8×8×8 k-mesh for the density of states): 34 s on 16 vCPUs (AMD EPYC).", "Together these used 21 vCPU-minutes."]}}